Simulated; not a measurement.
{"formula": "CaCd(OH)2Cl2", "space_group": "P3m1", "property": "band gap under pressure", "method": {"name": "r²SCAN+rVV10, from cells of slightly less and more volume with the shape and atoms relaxed, at 0 K", "program": "dft", "known_error": "In our tests of r²SCAN on nine mostly stiff crystals without moments, the gap's dE/d ln V was on average 1.0 eV from the measured one and its dE/dP 7 meV per GPa, though a soft crystal's error per GPa can be many times that."}, "notes": ["Its molecules, chains or layers are only weakly bound to one another, so the modulus, and any slope per GPa, is rough.", "The remaining notes are on the crystal's structure and ground state.", "The gap in r²SCAN+rVV10 is typically 20 to 30% too narrow, by our tests."], "structure": {"cell": {"a": 3.761, "c": 9.864}, "sites": [["Ca", "1a", 0, 0, 0], ["Cd", "1b", "1/3", "2/3", 0.496], ["O", "1c", "2/3", "1/3", 0.0742], ["O", "1c", "2/3", "1/3", 0.5658], ["H", "1c", "2/3", "1/3", 0.1723], ["H", "1c", "2/3", "1/3", 0.6641], ["Cl", "1a", 0, 0, 0.3235], ["Cl", "1b", "1/3", "2/3", 0.8177]], "relaxed_in": "r²SCAN+rVV10", "starting_structure": "a calculated one from the Open Quantum Materials Database"}, "values": {"gap_slope_with_pressure_meV_per_GPa": 81.1, "gap_slope_with_log_volume_eV": -3.91, "least_direct_gap_slope_with_log_volume_eV": -4.02, "hydrostatic_bulk_modulus_GPa": 48.2}, "ground_state": {"method": "r²SCAN+rVV10", "program": "dft", "energy_above_hull_meV_per_atom": 5, "band_gap_eV": 3.95, "magnetic_order": "none"}, "notes_on_the_results": {"notes": ["With 2% less and more volume (steps of 0.02 in ln V), and the shape and atoms relaxed, the pressure changes by +1.04 and −0.89 GPa, which is a bulk modulus of 48.2 GPa. Each 1% of volume changes a by 0.17% and c by 0.65%.", "The r²SCAN+rVV10 gap changes by +81 meV when squeezed and by −75 meV when stretched, so dE/d ln V is −3.91 eV and dE/dP is 81.1 meV per GPa.", "The least direct gap changes by +83 meV when squeezed and by −78 meV when stretched, so its dE/d ln V is −4.02 eV and its dE/dP is 83.4 meV per GPa."]}, "run_times": {"this_property": ["r²SCAN+rVV10 relaxation in a fixed cell, 7 runs (8 atoms, 400 k-points): from 6 s (4 steps) to 15 s (5 steps) on 16 vCPUs, summing to 73 s.", "r²SCAN+rVV10 single point with band energies, 3 runs (8 atoms, 72 k-points, bands at 48 k-points): 10 s each on 4 vCPUs (Intel Xeon), summing to 30 s.", "Together these used 21 vCPU-minutes."]}}